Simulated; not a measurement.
{"title": "On fluorinated monoclinic HfO₂(-111), with 18.3 F per nm², SnCl₂ hands one Cl to one Hf atom, and leaves with one of the surface's halogen atoms", "sort": "barrier of a ligand exchange", "process": "A model of a step in thermal atomic layer etching. Materials and reagents are varied systematically, so this pair needn't be a known or workable etch.", "equation": "F* + SnCl₂ → Cl* + SnFCl", "notation": "A star marks what is bound to the surface. Each gas is the one written molecule, though some would condense or form dimers, as those of Al and Ga do strongly.", "surface": "fluorinated monoclinic HfO₂(-111), with 18.3 F per nm². The reacting atom is one of the top Hf atoms, chosen for its bonds to F. It starts with 5 F and 3 O as neighbours, of which 1 F is terminal. Only paths that hand the ligand to that atom were searched.", "series": [{"series": "On fluorides and fluorinated surfaces, SnCl₂ hands one Cl to a metal atom, and leaves with one of the surface's halogen atoms", "what_changes": "the surface", "here": "fluorinated monoclinic HfO₂(-111), with 18.3 F per nm²"}, {"series": "On fluorinated monoclinic HfO₂(-111), with 18.3 F per nm², a reagent hands one Cl to one Hf atom, and leaves with one of the surface's halogen atoms", "what_changes": "the reagent", "here": "SnCl₂"}], "method": {"slab": "The slab was cut from the bulk crystal, with 3 trilayers, of which the lowest is held. Some of the top layer's O were each exchanged for two F, at places that were sought with the learned potential PET-MAD and ranked in r²SCAN+rVV10. That layer is an oxyfluoride, with about a quarter of the F below the surface. Its back has the same ending, which is held too. For this record DFT relaxed all but the 48 held atoms of the slab's 132 (Hf₃₆O₄₈F₄₈), in a periodic cell of 11.87 by 12.09 Å at 114° (1.31 nm²) that is 27.5 Å high.", "dft": "Plane-wave PAW DFT, with a cutoff of 570 eV (around which the plane waves fade out), the Γ point alone, Gaussian smearing of 0.02 eV and a dipole correction. Each gas is one molecule in a box, at the same cutoff. Structures were converged on r²SCAN+rVV10's own forces, to 0.03 eV/Å unless a doubt says otherwise, by our optimiser, in which a learned potential only chooses the next point. Each energy is then a single point with a search for lower electronic states, magnetic ones included. The values in HSE06-D3(BJ), rev-vdW-DF2, RPBE and ωB97M-V are such single points on r²SCAN+rVV10's structures, and not those methods' own minima or saddles. RPBE has no dispersion term, so can put a state that dispersion binds, as it does a large adsorbed molecule, far too high.", "search": "Paths were searched with the potential PET-MAD (PET-MAD-S 1.6, learned from r²SCAN without spin), with D3(BJ) added. From 30 choices of reacting atoms it relaxed 224 poses with the bonds half made, tried to climb from 43 of them to saddles, and drove the bonds from 20 other starts, and found 38 paths, repeats included. The choices were of these sorts: Sn goes to a terminal F of the same Hf atom; Sn goes to a terminal F that isn't bonded to that Hf atom; Sn goes to a bridging F of the same Hf atom; Sn goes to a bridging F that isn't bonded to that Hf atom. 6 of the lowest paths were then tried in DFT. The record gives one that runs downhill from the gas if there is one, and otherwise the lowest, preferring those without side reactions. Each saddle has a negative curvature in DFT, and was followed down on both sides. A lower path, or another reaction altogether, may exist. Any barrier between the gas and the path's start wasn't searched for in DFT. Where a path's products lie above its saddle, it was ranked mostly by their energy in the potential. The potential also searched for deeper bound states, from about 30 starts in which the ligand had already passed. In r²SCAN+rVV10, none had a rise to the products over 0.1 eV above the path's largest.", "zero_point_terms": "They are harmonic, from the vibrations of 6 atoms at and around the reacting bonds, with all the others held.", "warnings": "The optimiser's points go through the program's interface for dynamics, which can warn of a trajectory's energy whenever the search jumps to an unrelated structure. A real change of electronic state at a given structure shows against its single point, and is then listed as a doubt."}, "known_errors": ["This sort missed our check against the temperatures at which chlorosilanes begin to exchange Cl for F on fluoride powders, which tests only an order. Over 14 cases, the path's highest point over the free reagent in r²SCAN+rVV10 put 16 of 22 like pairs (73%) in the measured order, where the mark was 75% and chance gives 50%. No other reagent or sort of surface was tested. Si(CH₃)₄, which doesn't react, lay above SiCl₄ on 5 of the 5 fluorides that have both values, where the mark was 5 of 6. No single step's measured barrier was found.", "A search with twice the effort and another seed led DFT to a highest saddle or a product over 0.1 eV lower in 8 of 28 repeated cases (by up to 1.19 eV), and to another sort of outcome in 3. On bare oxides alone, it found a lower one in 4 of 7. A finer k-mesh changed 14 cases' energies by 0.003 eV on average (0.4% of their mean size), and by at most 0.01.", "Molecules and crystals passed our check of the changes between like cases, against measured or tabulated enthalpies, which include the vibrations that these energies lack. r²SCAN+rVV10's mean errors, with their shares of the enthalpies' mean size, were 0.17 eV (5%) for 19 sublimations of halides, 0.10 eV (9%) for 13 gaseous dimers and adducts, 0.31 eV (33%) for 9 gas reactions that each exchange two to four F for Cl (half of it from InF₃ alone) and 0.33 eV (35%) for 4 reactions that form gaseous acetylacetonates. In the first two groups its values mostly lie above the enthalpies. On r²SCAN+rVV10's structures the four shares were 4, 8, 50 and 52% in HSE06-D3(BJ); 11, 10, 39 and 46% in rev-vdW-DF2; 43, 42, 41 and 53% in RPBE; 4, 5, 35 and 24% in ωB97M-V.", "Energies are electronic ones, extrapolated to no smearing, with no zero-point, thermal or entropy terms and no spin–orbit coupling. They hold for this slab and coverage, and the slab's size wasn't varied for this case."], "doubts": ["Some of these results are doubtful; see the notes after them."], "reacting_bonds": {"site_and_mechanism": "Sn goes to a bridging F of the same Hf atom", "bonds_to_form": ["Cl135–Hf112", "Sn133–F122"], "bonds_to_break": ["Sn133–Cl135"], "bonds_free_to_break_or_stay": ["F122–Hf112"]}, "outcome": "One saddle was found on the path. After that the atoms had to be dragged into the product's bonding, and fell out of it when they were let go, so the path's end is no minimum. The path's end lies 0.06 eV above the saddle, so the whole step needs more than its barrier. The step's largest rise is from the adsorbed complex to the products apart.", "values": [{"quantity": "barrier, for a part of the step", "definition": "The energy of the saddle less that of the adsorbed complex. The path itself starts 0.23 eV above the latter, and no barrier between those two was calculated.", "eV": {"r²SCAN+rVV10": 0.91, "HSE06-D3(BJ)": 0.91, "rev-vdW-DF2": 0.82, "RPBE": 0.75, "ωB97M-V": 0.87}, "agreement": "The slab's 4 methods with dispersion span 0.09 eV, or 10% of r²SCAN+rVV10's value.", "zero_point_term_to_add_eV": {"r²SCAN+rVV10": 0.0}}, {"quantity": "saddle's energy from the gas, for a part of the step", "definition": "The energy of the saddle less that of the reactants apart. It's negative where the saddle lies below the gas's level.", "eV": {"r²SCAN+rVV10": -0.23, "HSE06-D3(BJ)": -0.37, "rev-vdW-DF2": -0.04, "RPBE": 0.98, "ωB97M-V": -0.34}, "agreement": "The slab's 4 methods with dispersion agree on the sign, and span 0.33 eV, or 143% of r²SCAN+rVV10's value. RPBE, without dispersion, has the opposite sign to r²SCAN+rVV10.", "zero_point_term_to_add_eV": {"r²SCAN+rVV10": 0.03}}, {"quantity": "largest rise", "definition": "Each method's own largest rise from one state to a later one, between the reactants and the products, among the states that it calculated. In r²SCAN+rVV10 it's from the adsorbed complex to the products apart.", "eV": {"r²SCAN+rVV10": 3.51, "HSE06-D3(BJ)": 3.53, "rev-vdW-DF2": 3.1, "RPBE": 2.4, "ωB97M-V": 3.59}, "agreement": "The slab's 4 methods with dispersion span 0.49 eV, or 14% of r²SCAN+rVV10's value.", "zero_point_term_to_add_eV": {"r²SCAN+rVV10": -0.03}}, {"quantity": "adsorption energy", "definition": "The energy of the adsorbed complex less that of the reactants apart. It's negative where the gas binds. That state is a chemically bound adduct, with Sn133–F127 formed. Only places near the reacting sites were searched.", "eV": {"r²SCAN+rVV10": -1.15, "HSE06-D3(BJ)": -1.29, "rev-vdW-DF2": -0.86, "RPBE": 0.23, "ωB97M-V": -1.21}, "agreement": "The slab's 4 methods with dispersion agree on the sign, and span 0.43 eV, or 37% of r²SCAN+rVV10's value. RPBE, without dispersion, has the opposite sign to r²SCAN+rVV10.", "zero_point_term_to_add_eV": {"r²SCAN+rVV10": 0.03}}, {"quantity": "reaction energy", "definition": "The energy of the products apart less that of the reactants apart. It's negative where the step releases energy. The surface after was relaxed from this path's end, and may not be in its lowest form.", "eV": {"r²SCAN+rVV10": 2.37, "HSE06-D3(BJ)": 2.25, "rev-vdW-DF2": 2.24, "RPBE": 2.4, "ωB97M-V": 2.38}, "agreement": "The slab's 4 methods with dispersion agree on the sign, and span 0.14 eV, or 6% of r²SCAN+rVV10's value. RPBE, without dispersion, has the same sign as r²SCAN+rVV10.", "zero_point_term_to_add_eV": {"r²SCAN+rVV10": 0.0}}, {"quantity": "reaction energy once the surface has settled", "definition": "The same equation's energy, with the surface after in the lowest form that a separate search found for the ligand on that atom. It was relaxed by DFT, at a cutoff of 570 eV throughout, and no path to it was calculated. This record's doubts don't cover that form.", "eV": {"r²SCAN+rVV10": 0.67, "rev-vdW-DF2": 0.65, "RPBE": 0.79, "HSE06-D3(BJ)": 0.62, "ωB97M-V": 0.63}, "agreement": "The slab's 4 methods with dispersion agree on the sign, and span 0.05 eV, or 7% of r²SCAN+rVV10's value. RPBE, without dispersion, has the same sign as r²SCAN+rVV10."}], "notes": ["Where two minima follow each other on the path, the saddle between them wasn't located. They can differ in conformation or in bonding.", "The potential also found a route to the products apart with no saddle, whose top it puts at +0.7 eV, so the gas may be able to leave without crossing this one.", "No rate is given, since the barrier or the vibrations that were calculated don't support one."], "states": {"about": "All of these are r²SCAN+rVV10's, unless a key names another method. An atom's number is its place in the cell, and a bonded neighbour is any atom within about 1.3 times the sum of the covalent radii, which at a saddle can be a mere contact. Energies count from the surface before the step, with any arriving gas far away. An imaginary wavenumber is from DFT's curvature along a direction that the optimiser's model gave, so its size is a lower limit. A slab's gap and edges are those of the whole thin slab at its k-points, surface states and underside included, so they aren't the material's own. Where a molecule has no bound empty level, its LUMO is a state of its box. The dipole is the whole cell's, and is positive where its positive end is on top.", "in_order": [{"state": "the surface before the step", "is": "a minimum", "lengths_Å": {"F122–Hf112": 2.32}, "bonded_neighbours_Å": {"Hf112": "F131 1.89, F102 2.18, F119 2.21, F122 2.32, F116 2.42, O109 2.02, O89 2.15, O86 2.17", "F122": "Hf107 2.04, Hf112 2.32"}, "bader_charges_e": {"Hf112": 2.82, "F122": -0.74}, "gap_eV": {"r²SCAN+rVV10": 5.26, "HSE06-D3(BJ)": 6.45}, "band_edges_from_the_vacuum_eV": {"r²SCAN+rVV10": {"highest_filled": -9.73, "lowest_empty": -4.48}, "HSE06-D3(BJ)": {"highest_filled": -10.62, "lowest_empty": -4.17}}, "dipole_e_Å": 0.02}, {"state": "the arriving gas", "is": "a molecule of SnCl₂", "lengths_Å": {"Sn133–Cl135": 2.37}, "bonded_neighbours_Å": {"Sn133": "Cl135 2.37, Cl134 2.37", "Cl135": "Sn133 2.37"}, "bader_charges_e": {"Sn133": 1.21, "Cl135": -0.6}, "homo_lumo_gap_eV": {"r²SCAN+rVV10": 3.53, "HSE06-D3(BJ)": 4.16}}, {"state": "the adsorbed complex", "is": "a minimum off the path, the lowest that was found with the gas whole, which may lie at another site", "energy_eV": -1.15, "lengths_Å": {"Sn133–Cl135": 2.37, "Cl134–Hf104": 2.7, "Sn133–F127": 2.25}, "bonded_neighbours_Å": {"Hf104": "O109 1.96, O83 2.08, O91 2.33, F125 2.05, F117 2.05, F94 2.13, F101 2.39, Cl134 2.70", "F127": "Hf107 1.99, Sn133 2.25", "Sn133": "F127 2.25, Cl135 2.37, Cl134 2.61", "Cl134": "Sn133 2.61, Hf104 2.70", "Cl135": "Sn133 2.37"}, "bader_charges_e": {"Hf104": 2.78, "F127": -0.76, "Sn133": 1.37, "Cl134": -0.65, "Cl135": -0.59, "sum over the atoms from the gas": 0.13}, "gap_eV": {"r²SCAN+rVV10": 3.43, "HSE06-D3(BJ)": 4.18}, "dipole_e_Å": 0.25, "other_bonds_since_the_reactants": "Hf104–Cl134 and F127–Sn133 formed, and Hf107–F124 parted"}, {"state": "the path's start", "is": "a minimum", "energy_eV": -0.92, "lengths_Å": {"Cl135–Hf112": 4.05, "Sn133–F122": 3.81, "Sn133–Cl135": 2.56, "F122–Hf112": 2.33}, "other_bonds_since_the_reactants": "Hf104–Cl135 and F131–Sn133 formed, and Hf108–F126 parted"}, {"state": "the saddle", "is": "a saddle", "energy_eV": -0.23, "lengths_Å": {"Cl135–Hf112": 2.78, "Sn133–F122": 3.08, "Sn133–Cl135": 3.68, "F122–Hf112": 2.24}, "angles_deg": {"Sn133–Cl135–Hf112": 71, "F122–Hf112–Cl135": 71, "Cl135–Sn133–F122": 51, "Hf112–F122–Sn133": 90}, "imaginary_wavenumber_per_cm": 33, "bonded_neighbours_Å": {"Hf112": "O109 2.03, O86 2.10, O89 2.13, F131 2.07, F119 2.18, F102 2.23, F122 2.24, F116 2.66, Cl135 2.78", "F122": "Hf107 2.08, Hf112 2.24", "Sn133": "F131 2.09, Cl134 2.33", "Cl135": "Hf104 2.63, Hf112 2.78"}, "bader_charges_e": {"Hf112": 2.81, "F122": -0.77, "Sn133": 1.43, "Cl135": -0.65}, "gap_eV": {"r²SCAN+rVV10": 3.89, "HSE06-D3(BJ)": 4.87}, "dipole_e_Å": 0.62, "other_bonds_since_the_reactants": "Hf104–Cl135 and F131–Sn133 formed, and Hf108–F126 parted"}, {"state": "intermediate 1", "is": "a minimum", "energy_eV": -0.75, "lengths_Å": {"Cl135–Hf112": 2.7, "Sn133–F122": 4.07, "Sn133–Cl135": 4.77, "F122–Hf112": 2.2}, "other_bonds_since_the_reactants": "Hf104–Cl135, F126–Sn133 and F131–Sn133 formed, and Hf108–F126 parted"}, {"state": "the path's end", "is": "no minimum, but the point to which the atoms were dragged", "energy_eV": -0.18, "lengths_Å": {"Cl135–Hf112": 2.65, "Sn133–F122": 2.47, "Sn133–Cl135": 3.86, "F122–Hf112": 2.29}, "other_bonds_since_the_reactants": "Hf104–Cl135 and F131–Sn133 formed, and Hf108–F126 parted"}, {"state": "the surface after the step", "is": "a minimum", "lengths_Å": {"Cl135–Hf112": 2.55}, "bonded_neighbours_Å": {"Hf112": "F131 1.89, F119 2.12, F102 2.25, O109 2.07, O86 2.14, O89 2.18, Cl135 2.55", "Cl135": "Hf112 2.55, Hf104 2.67"}, "bader_charges_e": {"Hf112": 2.75, "Cl135": -0.6}, "gap_eV": {"r²SCAN+rVV10": 4.28, "HSE06-D3(BJ)": 5.32}, "band_edges_from_the_vacuum_eV": {"r²SCAN+rVV10": {"highest_filled": -8.95, "lowest_empty": -4.67}, "HSE06-D3(BJ)": {"highest_filled": -9.67, "lowest_empty": -4.35}}, "dipole_e_Å": -0.05, "other_bonds_since_the_reactants": "Hf104–Cl135 formed, and Hf69–O89 and Hf112–F116 parted"}, {"state": "the leaving gas", "is": "a molecule of SnClF", "lengths_Å": {"Sn133–F122": 1.94}, "bonded_neighbours_Å": {"F122": "Sn133 1.94", "Sn133": "F122 1.94, Cl134 2.36"}, "bader_charges_e": {"F122": -0.73, "Sn133": 1.34}, "homo_lumo_gap_eV": {"r²SCAN+rVV10": 3.92, "HSE06-D3(BJ)": 4.6}}]}, "structures": {"about": "Positions in Å of the reacting groups and the atoms that hold them, with the vacuum along +z. The minima and saddles are r²SCAN+rVV10's. The slab is periodic in its plane, so two bonded atoms may be printed a cell apart.", "the path's start": "Hf104 10.08 -0.37 14.72; Hf107 7.49 1.86 14.69; Hf112 10.43 3.34 14.94; F122 8.29 3.32 15.86; F131 10.59 3.53 16.93; Sn133 10.46 2.22 18.79; Cl134 12.76 1.66 18.68; Cl135 9.64 0.23 17.41", "the saddle": "Hf104 10.01 -0.34 14.72; Hf107 7.45 1.79 14.68; Hf112 10.44 3.17 14.99; F122 8.39 3.20 15.88; F131 10.77 4.04 16.84; Sn133 9.52 4.38 18.49; Cl134 11.20 3.68 19.95; Cl135 10.24 1.14 16.89", "the surface after the step": "Hf104 -1.80 -0.34 14.71; Hf107 -4.33 1.93 14.50; Hf112 -1.24 3.04 15.15; F131 -1.25 4.10 16.72; Cl135 -1.64 1.22 16.88"}, "notes_on_the_results": {"doubts": ["DFT also converged a saddle 0.51 eV lower, on a proposed path that it didn't follow. That may belong to only a part of the step or lead to a poorer product, or the barrier may be that much lower.", "In the adsorbed complex, from which the barrier counts, the gas is bonded to Hf104 and F127 and not to the reacting site. In r²SCAN+rVV10 0.23 eV of that value is its move from there to the path's start.", "This path leaves the surface 1.70 eV above its lowest form, so its reaction energy, and any rise to its products, overstate what the exchange has to cost."]}, "run_times": ["search for a molecule's low forms with the learned potential OrbMol-v2, 2 runs (3 atoms): 13 to 14 s each on 8 vCPUs (AMD EPYC, Intel Xeon).", "search for the step's paths with the learned potential PET-MAD and D3(BJ) (135 atoms): 8,334 s on 16 vCPUs (AMD EPYC).", "r²SCAN+rVV10 relaxation, with the learned potential PET-MAD choosing the steps, 12 runs (132 to 135 atoms): 49 to 569 s each on 16 vCPUs (AMD EPYC, AMD EPYC 9755, Intel Xeon, Intel Xeon 6975P-C, Intel Xeon Platinum 8259CL).", "r²SCAN+rVV10 single point, with a search for lower electronic states, 16 runs (132 to 135 atoms): 105 to 466 s each on 16 vCPUs (AMD EPYC, Intel Xeon, Intel Xeon 6975P-C, Intel Xeon Platinum 8259CL).", "r²SCAN+rVV10 relaxation of a molecule in the DFT code, with the learned potential PET-MAD choosing the steps, 3 runs (3 atoms): 20 to 28 s each on 8 vCPUs (AMD EPYC 9755, Intel Xeon).", "r²SCAN+rVV10 single point of a molecule in the DFT code, with a search for lower electronic states, 5 runs (3 atoms): 23 to 156 s each on 8 vCPUs (AMD EPYC, AMD EPYC 9755, Intel Xeon).", "r²SCAN+rVV10 search for saddles and their ends in the DFT code, with the learned potential PET-MAD choosing the steps (135 atoms): 5,402 s on 16 vCPUs (Intel Xeon 6975P-C).", "rev-vdW-DF2 single point of a molecule in the DFT code, with a search for lower electronic states, 4 runs (3 atoms): 13 to 44 s each on 8 vCPUs (AMD EPYC, Intel Xeon).", "RPBE single point of a molecule in the DFT code, with a search for lower electronic states, 4 runs (3 atoms): 10 to 35 s each on 8 vCPUs (AMD EPYC, Intel Xeon).", "HSE06-D3(BJ) single point of a molecule in the DFT code, with a search for lower electronic states, 4 runs (3 atoms): 14 to 65 s each on 8 vCPUs (AMD EPYC, Intel Xeon).", "ωB97M-V single point of a molecule in the DFT code, with a search for lower electronic states, 4 runs (3 atoms): 40 to 164 s each on 8 vCPUs (AMD EPYC, Intel Xeon).", "rev-vdW-DF2 single point, with a search for lower electronic states, 3 runs (132 atoms): 56 to 74 s each on 16 vCPUs (AMD EPYC).", "RPBE single point, with a search for lower electronic states, 3 runs (132 atoms): 46 to 64 s each on 16 vCPUs (AMD EPYC).", "HSE06-D3(BJ) single point, with a search for lower electronic states, 2 runs (132 atoms): 24 to 28 s each on one H200.", "ωB97M-V single point, with a search for lower electronic states, 2 runs (132 atoms): 51 to 54 s each on one H200.", "rev-vdW-DF2 single points on 3 structures in the DFT code, with a search for lower electronic states (135 atoms): 344 s on 16 vCPUs (AMD EPYC 9755).", "RPBE single points on 3 structures in the DFT code, with a search for lower electronic states (135 atoms): 316 s on 16 vCPUs (Intel Xeon Platinum 8488C).", "HSE06-D3(BJ) single points on 3 structures in the DFT code, with a search for lower electronic states (135 atoms): 67 s on one H100.", "ωB97M-V single points on 3 structures in the DFT code, with a search for lower electronic states (135 atoms): 188 s on one H100.", "r²SCAN+rVV10 force constants by finite differences in the DFT code, 4 runs (132 to 135 atoms): 186 to 804 s each on 16 vCPUs (AMD EPYC, AMD EPYC 9755, Intel Xeon 6975P-C).", "r²SCAN+rVV10 force constants by finite differences in the DFT code, 2 runs (3 atoms): 37 to 59 s each on 8 vCPUs (AMD EPYC).", "search for bound states with the learned potential PET-MAD and D3(BJ) (135 atoms): 303 s on 16 vCPUs (Intel Xeon).", "search for low forms with the learned potential PET-MAD and D3(BJ) (132 atoms): 1,632 s on 16 vCPUs (AMD EPYC).", "HSE06-D3(BJ) single point, with a search for lower electronic states (132 atoms): 23 s on one H100.", "ωB97M-V single point, with a search for lower electronic states (132 atoms): 61 s on one H100.", "r²SCAN+rVV10 relaxation of a molecule in the DFT code, with the learned potential OrbMol-v2 choosing the steps, 2 runs (3 atoms): 22 to 31 s each on 16 vCPUs (Intel Xeon)."]}